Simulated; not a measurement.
{"material": "amorphous SiO₂/largely crystalline HfO₂ with an oxide layer of 50% Ba and 50% Li", "family": "dipole layers between amorphous silica and largely crystalline hafnia", "design": {"dopant": "Li", "codopant": "Ba", "share": 50}, "added_cations_1e14_per_cm2": {"Ba": 3.63, "Li": 3.63}, "method": "Learned potentials made this structure. NEP89 quenched the two films, and PET-MAD relaxed them, and then, with every mass set to 25 u, melted the middle of the stack at 5000 K, held it at 3200 K for 4.5 ps, cooled it to 1400 K in 9 ps and then to 100 K, and relaxed it. r²SCAN at 500 eV (PAW, Γ point, dipole correction) then relaxed it for up to 12 steps, towards 0.12 eV/Å. Atoms tagged 0 stayed where the potentials put them, and those tagged 2 moved as one body. The undoped stacks' and crystalline oxides' values were calculated beforehand in the DFT code, with the same PAW files. A threshold shift is the vacuum step of a blank, which is the same stack with a layer of HfO₂, less this stack's.", "check_against_measurements": "This method missed its check: for six elements, differences between mean shifts were 0.32 V off, where 0.25 was allowed and predicting no change gives 0.44. That supports a large change's direction, and not its size. The other quantities are unchecked. No measured shift was compared for Ba. No measured shift was compared for Li.", "limits": "There is no silicon channel, gate metal or fixed charge, and the layer was put at the interface by hand. The potentials have no explicit long-range electrostatics. PET-MAD's energies favour large dipoles more than r²SCAN's do, so it probably exaggerates differences between layers. The slab's free faces can set its gap. The melt's height is fixed by an assumed volume for each oxide, which the added thickness mostly repeats.", "note": "This is one small glass. Its step scatters from glass to glass by 0.6 to 1.2 V, depending on the layer, so only the mean of many is a prediction. A state's shares are as the DFT code divides it among the atoms, and another division would give other shares.", "zero_of_the_shifts": "The blank only adds HfO₂ to HfO₂, which should shift nothing, yet its vacuum step lies 0.26 ± 0.05 V from that of the stack with no layer, for an unknown cause. So the zero of these shifts is unsure by about that much, and those from the blank were mostly more negative than the measured ones.", "threshold_shift_of_all_cells_V": {"mean": -1.158, "standard_error": 0.077, "cells": 126, "mean_from_the_stack_with_no_layer": -0.893}, "r2SCAN": {"vacuum_step_hafnia_less_silica_eV": -1.321, "slab_gap_eV": 3.734, "highest_filled_state_shares": {"Si": 0.01, "O": 0.94, "Hf": 0.02, "Ba": 0.01, "Li": 0.01}, "lowest_empty_state_shares": {"Si": 0.0, "O": 0.39, "Hf": 0.61, "Ba": 0.0, "Li": 0.0}, "threshold_shift_V": -0.612, "largest_force_left_eV_per_angstrom": 0.11, "dopants": {"Ba": {"effective_coordination_number": 5.35, "oxygen_bond_angstrom": 2.697, "share_of_its_oxygens_on_Si": 0.38, "share_of_its_oxygens_on_Hf": 0.75}, "Li": {"effective_coordination_number": 3.34, "oxygen_bond_angstrom": 1.899, "share_of_its_oxygens_on_Si": 0.92, "share_of_its_oxygens_on_Hf": 0.17}}, "Si_O_Si_bridges": 43, "oxygens_on_one_Si": 10, "O_O_bonds": 0}, "structure_from_the_learned_potentials": {"cell_angstrom": [10.5, 10.5, 29.0], "elements": "Si O O O O Si Si O O O Si O Si O O Si Si O Si Si O O O O O O O Si O O Si O O O O O O O Si O Si Si O O Si O Si O O O O Si O O O O Si O O O Si O O Si O O Si O O Si Si Si O Hf Hf O O O O O O O O Hf O Hf O O O O O Hf O Hf O Hf O O O O O Hf Hf O O Hf Hf O O O O O Hf Hf O O O O Hf Hf O O O O Hf Hf O O O O Hf Hf O O Hf Hf O Hf Hf O O O Hf O Ba Ba O O Li O O O Li Li Li Ba O Ba", "tags": "00000101101101110010101010110010110000110110010101101101111000011010010022122212111111222121212112212111221211122211112212211211122222211221221111111111111111", "positions_angstrom": [[2.89, 8.423, 6.004], [7.888, 6.806, 6.352], [8.286, 2.009, 7.331], [9.665, 8.575, 5.856], [4.387, 8.602, 5.429], [8.545, 0.816, 13.693], [6.776, 9.222, 8.886], [4.193, 3.423, 10.022], [0.247, 4.035, 13.402], [8.072, 8.752, 8.022], [0.385, 10.043, 12.647], [9.803, 7.154, 10.818], [1.938, 3.24, 7.071], [7.329, 0.034, 9.684], [4.128, 8.146, 11.77], [9.114, 5.763, 10.163], [1.843, 8.073, 8.545], [3.144, 2.26, 6.592], [7.309, 6.011, 12.424], [1.388, 6.0, 6.546], [6.085, 1.986, 10.799], [4.971, 0.527, 5.839], [0.811, 6.584, 16.12], [1.742, 9.541, 5.647], [10.125, 4.706, 10.786], [8.966, 5.626, 8.541], [7.644, 5.629, 10.862], [0.439, 3.788, 11.861], [0.643, 9.047, 8.004], [0.4, 2.81, 6.767], [0.507, 1.267, 10.299], [2.182, 4.626, 6.308], [3.016, 7.356, 14.848], [7.909, 9.986, 14.456], [7.006, 9.18, 5.594], [5.868, 2.868, 6.283], [1.496, 6.551, 8.077], [10.315, 5.756, 6.248], [1.425, 7.521, 14.927], [6.23, 8.202, 10.002], [8.16, 8.385, 6.427], [6.868, 0.597, 11.131], [8.018, 0.992, 12.167], [10.125, 0.452, 6.376], [8.85, 5.644, 6.917], [2.14, 1.519, 10.208], [0.329, 9.528, 6.466], [1.816, 8.293, 10.074], [4.987, 1.571, 8.343], [10.428, 2.339, 11.329], [0.818, 6.956, 13.425], [9.874, 1.693, 7.348], [0.113, 10.376, 11.008], [5.932, 10.012, 11.865], [2.157, 7.042, 5.569], [6.581, 7.473, 12.508], [5.632, 8.406, 11.535], [2.025, 3.886, 11.362], [8.799, 6.406, 13.085], [5.635, 9.435, 7.759], [4.702, 1.822, 6.75], [6.578, 3.609, 8.645], [3.113, 8.473, 7.621], [10.045, 7.275, 12.482], [9.75, 8.834, 12.757], [1.97, 3.516, 8.656], [2.609, 3.1, 10.077], [10.328, 1.296, 8.833], [8.047, 4.34, 6.453], [5.499, 2.667, 9.447], [7.188, 3.207, 7.175], [5.518, 9.542, 6.145], [3.44, 2.136, 21.744], [10.44, 0.665, 23.137], [0.124, 4.607, 19.455], [6.936, 2.135, 21.748], [5.185, 4.623, 23.513], [5.191, 7.064, 23.564], [5.25, 9.113, 19.794], [5.192, 9.872, 23.51], [10.08, 6.22, 18.418], [6.71, 4.873, 13.346], [7.339, 6.362, 18.448], [3.35, 9.805, 19.233], [2.8, 5.587, 17.634], [8.696, 2.338, 18.354], [10.437, 4.663, 21.556], [10.434, 7.387, 21.751], [10.445, 9.914, 21.552], [8.958, 0.795, 19.643], [1.692, 9.87, 23.507], [5.216, 2.308, 17.687], [3.437, 4.664, 21.558], [3.341, 4.847, 19.438], [10.438, 2.138, 21.75], [6.666, 4.839, 19.424], [8.191, 7.034, 15.8], [3.438, 7.384, 21.754], [8.686, 4.623, 23.512], [6.914, 1.085, 18.254], [6.942, 7.383, 21.745], [1.49, 7.159, 18.08], [8.678, 7.5, 17.585], [1.343, 0.338, 18.381], [1.692, 1.811, 23.56], [3.441, 0.665, 23.135], [0.749, 0.185, 16.41], [8.684, 7.067, 23.571], [1.824, 1.506, 15.693], [4.043, 0.947, 18.49], [8.7, 3.712, 19.929], [3.444, 9.909, 21.553], [6.938, 5.917, 23.14], [8.686, 3.253, 22.039], [4.99, 5.942, 19.411], [10.393, 8.738, 17.78], [5.066, 3.386, 19.679], [10.17, 0.67, 13.624], [6.937, 0.667, 23.139], [8.688, 8.503, 22.036], [0.93, 9.045, 15.262], [1.686, 4.619, 23.512], [8.692, 9.876, 23.504], [7.08, 3.556, 17.823], [7.41, 0.299, 16.231], [1.687, 8.5, 22.036], [1.61, 8.74, 19.946], [3.097, 8.437, 17.82], [7.962, 1.988, 14.643], [5.186, 1.816, 23.566], [5.187, 3.255, 22.038], [5.191, 8.501, 22.037], [1.682, 7.062, 23.566], [6.939, 9.913, 21.555], [10.433, 5.915, 23.142], [7.083, 9.935, 19.433], [1.76, 3.459, 19.889], [1.689, 3.253, 22.036], [3.435, 5.915, 23.143], [10.235, 3.478, 17.779], [8.686, 1.816, 23.566], [6.939, 4.661, 21.557], [10.442, 9.892, 19.447], [9.292, 0.938, 16.824], [4.902, 6.888, 16.677], [1.916, 3.954, 15.727], [1.692, 6.039, 19.804], [5.686, 1.168, 16.0], [3.167, 8.401, 13.289], [8.641, 8.683, 19.852], [1.906, 9.734, 12.776], [7.316, 9.165, 17.485], [2.792, 9.273, 11.18], [10.468, 8.804, 9.97], [8.119, 8.118, 14.258], [5.402, 2.783, 14.042], [4.441, 3.597, 16.439], [8.89, 4.626, 15.129]]}, "structure_after_r2SCAN": {"cell_angstrom": [10.5, 10.5, 29.0], "elements": "Si O O O O Si Si O O O Si O Si O O Si Si O Si Si O O O O O O O Si O O Si O O O O O O O Si O Si Si O O Si O Si O O O O Si O O O O Si O O O Si O O Si O O Si O O Si Si Si O Hf Hf O O O O O O O O Hf O Hf O O O O O Hf O Hf O Hf O O O O O Hf Hf O O Hf Hf O O O O O Hf Hf O O O O Hf Hf O O O O Hf Hf O O O O Hf Hf O O Hf Hf O Hf Hf O O O Hf O Ba Ba O O Li O O O Li Li Li Ba O Ba", "tags": "00000101101101110010101010110010110000110110010101101101111000011010010022122212111111222121212112212111221211122211112212211211122222211221221111111111111111", "positions_angstrom": [[2.89, 8.423, 6.004], [7.888, 6.806, 6.352], [8.286, 2.009, 7.331], [9.665, 8.575, 5.856], [4.387, 8.602, 5.429], [8.499, 0.801, 13.584], [6.776, 9.222, 8.886], [4.194, 3.428, 10.03], [0.16, 4.069, 13.336], [8.072, 8.752, 8.022], [0.41, 10.049, 12.64], [9.777, 7.176, 10.728], [1.938, 3.24, 7.071], [7.31, 0.066, 9.619], [4.156, 8.216, 11.784], [9.101, 5.773, 10.137], [1.843, 8.073, 8.545], [3.144, 2.26, 6.592], [7.328, 6.031, 12.389], [1.388, 6.0, 6.546], [6.092, 2.004, 10.793], [4.971, 0.527, 5.839], [0.676, 6.544, 15.835], [1.742, 9.541, 5.647], [10.126, 4.712, 10.721], [8.966, 5.626, 8.541], [7.633, 5.64, 10.83], [0.418, 3.812, 11.812], [0.643, 9.047, 8.004], [0.4, 2.81, 6.767], [0.519, 1.273, 10.292], [2.182, 4.626, 6.308], [2.979, 7.366, 14.719], [7.819, 9.951, 14.255], [7.006, 9.18, 5.594], [5.868, 2.868, 6.283], [1.496, 6.551, 8.077], [10.315, 5.756, 6.248], [1.386, 7.496, 14.721], [6.252, 8.209, 10.008], [8.16, 8.385, 6.427], [6.903, 0.622, 11.073], [8.126, 0.99, 12.019], [10.125, 0.452, 6.376], [8.85, 5.644, 6.917], [2.151, 1.53, 10.205], [0.329, 9.528, 6.466], [1.8, 8.287, 10.075], [4.987, 1.571, 8.343], [10.434, 2.351, 11.308], [0.896, 6.946, 13.19], [9.874, 1.693, 7.348], [0.132, 10.389, 11.002], [5.994, 10.043, 11.842], [2.157, 7.042, 5.569], [6.618, 7.505, 12.493], [5.663, 8.443, 11.533], [2.017, 3.903, 11.354], [8.827, 6.422, 13.016], [5.635, 9.435, 7.759], [4.702, 1.822, 6.75], [6.578, 3.609, 8.645], [3.113, 8.473, 7.621], [10.059, 7.281, 12.372], [9.783, 8.831, 12.688], [1.97, 3.516, 8.656], [2.607, 3.112, 10.074], [10.328, 1.296, 8.833], [8.047, 4.34, 6.453], [5.495, 2.675, 9.438], [7.188, 3.207, 7.175], [5.518, 9.542, 6.145], [3.099, 2.077, 21.464], [10.098, 0.607, 22.858], [-0.193, 4.565, 19.177], [6.594, 2.076, 21.469], [4.844, 4.564, 23.234], [4.849, 7.005, 23.285], [4.91, 9.068, 19.525], [4.85, 9.814, 23.231], [9.818, 6.16, 18.084], [6.711, 4.894, 13.292], [7.083, 6.27, 18.256], [2.998, 9.803, 18.967], [2.56, 5.568, 17.399], [8.391, 2.269, 18.108], [10.095, 4.605, 21.277], [10.093, 7.328, 21.472], [10.104, 9.856, 21.273], [8.613, 0.738, 19.415], [1.351, 9.811, 23.228], [4.94, 2.248, 17.363], [3.096, 4.605, 21.279], [3.038, 4.781, 19.179], [10.096, 2.079, 21.471], [6.362, 4.736, 19.161], [7.911, 7.023, 15.629], [3.097, 7.326, 21.475], [8.344, 4.564, 23.233], [6.604, 1.034, 17.983], [6.601, 7.324, 21.466], [1.224, 7.123, 17.825], [8.378, 7.479, 17.413], [1.057, 0.292, 18.17], [1.351, 1.752, 23.281], [3.099, 0.606, 22.856], [0.509, 0.151, 16.16], [8.343, 7.009, 23.292], [1.604, 1.508, 15.587], [3.761, 0.891, 18.168], [8.372, 3.654, 19.663], [3.103, 9.851, 21.274], [6.597, 5.858, 22.861], [8.345, 3.194, 21.76], [4.701, 5.865, 19.167], [10.097, 8.703, 17.495], [4.749, 3.312, 19.386], [10.13, 0.632, 13.645], [6.596, 0.609, 22.86], [8.346, 8.444, 21.757], [0.856, 9.01, 15.046], [1.344, 4.561, 23.233], [8.351, 9.817, 23.225], [6.796, 3.485, 17.539], [7.157, 0.23, 15.994], [1.346, 8.442, 21.757], [1.264, 8.672, 19.671], [2.8, 8.43, 17.576], [7.825, 1.958, 14.479], [4.844, 1.757, 23.287], [4.846, 3.196, 21.759], [4.85, 8.442, 21.758], [1.34, 7.003, 23.287], [6.597, 9.854, 21.276], [10.092, 5.857, 22.863], [6.73, 9.893, 19.165], [1.427, 3.408, 19.612], [1.347, 3.194, 21.757], [3.094, 5.856, 22.864], [9.916, 3.426, 17.527], [8.345, 1.757, 23.286], [6.598, 4.602, 21.278], [10.113, 9.851, 19.172], [9.029, 0.844, 16.641], [4.742, 6.911, 16.578], [1.814, 3.962, 15.452], [1.384, 5.982, 19.534], [5.456, 1.124, 15.686], [3.24, 8.55, 13.306], [8.305, 8.629, 19.552], [1.958, 9.861, 12.735], [6.959, 9.105, 17.231], [2.786, 9.265, 11.161], [10.451, 8.844, 9.928], [8.034, 8.092, 14.086], [5.314, 2.821, 13.766], [4.28, 3.596, 16.117], [8.784, 4.625, 15.118]]}, "run_times": ["melt and quench of 2 cells with the learned potential PET-MAD, 64 runs (158 atoms): 1,966 to 4,964 s each on 4 vCPUs (AMD EPYC, Intel Xeon).", "r²SCAN relaxation, 126 runs (158 atoms): 101 to 1,729 s each on 16 vCPUs (AMD EPYC, Intel Xeon).", "HSE06 single point, 4 runs (158 atoms): 410 to 620 s each on 16 vCPUs (AMD EPYC)."]}